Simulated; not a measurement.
{"formula": "AcFe2PaO8", "space_group": "I-4m2", "property": "band gap", "method": {"name": "HSE06, without phonons or spin–orbit coupling, but for the values that name the coupling", "program": "dft", "known_error": "In our tests on 44 magnetic insulators of 3d metals, HSE06 missed the measured gap, mostly an edge of absorption, by 0.7 eV on average, and was usually too wide."}, "notes": ["Whether the gap is direct is judged in the zone of the magnetic cell, which is twice as large as the crystal's primitive cell and folds its bands.", "That is with the moments along c, and is only an estimate, since a magnet's band edges may be other states in the two methods.", "The remaining notes are on the crystal's structure and ground state.", "Few compounds of Pa have been made, so a missing competing phase is likelier than usual.", "r²SCAN+U can choose the wrong magnetic order, or give one to a crystal that really has none."], "structure": {"cell": {"a": 7.25, "c": 6.691}, "sites": [["Fe", "2a", 0, 0, 0], ["Fe", "2c", 0, 0.5, 0.25], ["Ac", "2b", 0, 0, 0.5], ["Pa", "2d", 0, 0.5, 0.75], ["O", "8i", 0.2039, 0, 0.1792], ["O", "8i", 0.3341, 0, 0.5695]], "relaxed_in": "r²SCAN+U (U = 2.5 eV on Fe)", "starting_structure": "a calculated one from the Alexandria database"}, "values": {"band_gap_eV": 1.91, "gap_type": "indirect", "least_direct_gap_eV": 2.18, "band_gap_with_spin_orbit_eV": 1.81, "sizes_of_the_largest_moments_within_atomic_spheres_μB": {"Fe": 3.83, "O": 0.14}}, "ground_state": {"method": "r²SCAN+U", "program": "dft", "energy_above_hull_meV_per_atom": 183, "band_gap_eV": 0.83, "band_gap_with_spin_orbit_eV": 0.73, "magnetic_order": "antiferromagnetic"}, "notes_on_the_results": {"notes": ["The gap with spin–orbit coupling is HSE06's, less the 0.10 eV that the coupling takes from the gap in r²SCAN+U on this structure."]}, "run_times": {"this_property": ["HSE06 single point with band energies (24 atoms, 16 k-points, bands at 4 k-points, spin-polarised): 4.3 min on 32 vCPUs (Intel Xeon)."]}}